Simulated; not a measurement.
{"formula": "La2Mg3Ag2", "space_group": "C2/m", "property": "magnetic ground state among collinear orders", "method": {"name": "r²SCAN", "program": "dft", "known_error": "On metals with no moment on V to Ni or in an f shell in our tests, it told rightly whether a magnet has a net moment or is an antiferromagnet in 4 of 7, gave moments to 7 of 18 that have no magnetic order, and made weak magnets' moments several times too large. Its competing phases and elements may have used any of our builds. Put on one zero, their energies agreed within 0.13 meV per atom in nine of ten, but about one magnetic run in fifty ended in another state."}, "notes": ["The moments are spins alone, and a site's is that within a sphere whose radius is about 0.4 of its atom's shortest bond.", "A label such as Mg1 counts that element's sites, in the structure's order.", "The polarisation is averaged over about 0.1 eV."], "caution": "Some of these results are doubtful; see the notes after them.", "values": {"magnetic_order": "ferromagnetic", "kind_of_order_is_decided_in_this_method": false, "net_moment_μB_per_formula_unit": 0.37, "magnetisation_T": 0.024, "site_moments_μB": {"La": 0.05, "Mg1": 0.05}, "spin_polarisation_at_fermi_level_percent": 15, "list_of_orders": [{"order": "parallel spins", "energy_meV_per_magnetic_atom": 0}, {"order": "no moments", "energy_meV_per_magnetic_atom": 5.7}]}, "structure": {"cell": {"a": 10.635, "b": 4.729, "c": 7.81, "beta": 113.49}, "sites": [["La", "4i", 0.3617, 0, 0.2199], ["Mg", "2a", 0, 0, 0], ["Mg", "4i", 0.1307, 0, 0.4358], ["Ag", "4i", 0.3509, 0, 0.7887]], "relaxed_in": "r²SCAN", "starting_structure": "a calculated one from the Alexandria database"}, "ground_state": {"method": "r²SCAN", "program": "dft", "energy_above_hull_meV_per_atom": 10}, "notes_on_the_results": {"notes": ["By their coarse meshes of k-points, the list's energies can be several meV off.", "The magnetic order is undecided, since a rougher run with opposed spins, which are slight within the atomic spheres, ended near or below parallel spins and wasn't followed up. The values are for the lowest of the other states. DFT often gives a metal weak moments that the real one lacks, so this one's may not be real.", "No state is clearly lower than this one, of those found from seven collinear starts. The list's distances and energies, per La, are from rougher runs with fewer k-points, on the structure relaxed from parallel spins. With the full k-points, and relaxed only where that promised a gain, the best other state lies 5.4 meV per La higher. Most of the moment lies outside the spheres of the atoms that count as magnetic, so these energies aren't couplings between those atoms' spins. One rougher run, whose opposed spins are slight within the atomic spheres, ended 1.7 meV per La below parallel spins, and isn't counted among the other states. So parallel spins may lead by less or not at all."]}}